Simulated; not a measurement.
{"formula": "AgCuV2O6", "space_group": "C2/c", "property": "spin–orbit splittings at the band edges", "method": {"name": "r²SCAN with spin–orbit coupling", "program": "dft", "known_error": "In our tests on 11 semiconductors with no atom heavier than tellurium, r²SCAN's split-off energies were typically 5% under the measured ones (in Carrier and Wei, arXiv:cond-mat/0403409), while its gaps are usually too narrow, and its spin splittings have had only one test against measurement (Sakano et al., arXiv:1205.3005)."}, "notes": ["The bands, and so the gap, were made self-consistent with spin–orbit coupling, with no atom moved.", "The crystal has an inversion, which with time reversal keeps every level twofold, so no band's spins are split.", "Coordinates of k are in the reciprocal axes of the conventional cell.", "The remaining notes are on the crystal's structure and ground state.", "r²SCAN binds monovalent Cu in oxides too weakly against divalent Cu and the metal, by about 0.1 eV for each Cu atom in our test against measurement. So it makes Cu₂O unstable against CuO and Cu, though the real one is stable.", "r²SCAN puts Cu's and Ag's filled d levels too high, so such a compound's gap is typically 0.8 to 1.5 eV too narrow, and can close."], "values": {"r²SCAN_gap_without_the_coupling_eV": 1.07, "r²SCAN_gap_with_the_coupling_eV": 1.05, "valence_top_at": "near k = (0.92, 0, −0.33)", "conduction_bottom_at": "near k = (0.88, 0, −0.21)", "valence_spin_splitting_meV": 0, "valence_spin_splitting_coefficient_α_eV_Å": 0, "conduction_spin_splitting_meV": 0, "conduction_spin_splitting_coefficient_α_eV_Å": 0}, "structure": {"cell": {"a": 10.315, "b": 9.993, "c": 5.7, "beta": 111.83}, "sites": [["Ag", "4e", 0, 0.0902, 0.25], ["Cu", "4e", 0, 0.7768, 0.25], ["V", "8f", 0.1795, 0.4131, 0.2035], ["O", "8f", 0.1122, 0.2629, 0.0914], ["O", "8f", 0.1458, 0.0963, 0.6837], ["O", "8f", 0.1321, 0.4619, 0.4626]], "relaxed_in": "r²SCAN", "starting_structure": "a calculated one from the Alexandria database"}, "ground_state": {"method": "r²SCAN", "program": "dft", "energy_above_hull_meV_per_atom": 23, "magnetic_order": "none"}, "notes_on_the_results": {"notes": ["Without the coupling, neither edge is a threefold level that lies clear of the other bands, so no split-off energy is given."]}, "run_times": {"this_property": ["r²SCAN+SOC single point with band energies (20 atoms, 36 k-points, with a search for the band edges over many further k-points): 17 s on 16 vCPUs (AMD EPYC)."]}}